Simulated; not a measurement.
{"material": "Pm-3m Ba₃SnO(111) on P6₃/mmc Co(0001)", "family": "joints between two conductors", "design": {"substrate": "Co", "film": "Ba3SnO", "fit": 1}, "method": "One abrupt interface between two stoichiometric slabs in vacuum, at 0 K, with the film strained to the substrate. Indices are on the axes of each space group's standard setting. Each crystal was relaxed beforehand in r²SCAN+rVV10 in VASP. The learned potential PET-MAD ranked its faces and endings, and with D3 chose the arrangement, and but for magnetic metals and some other magnets set the film's thinning and inner displacements and each slab's far face, which DFT holds as they are. r²SCAN+rVV10 in our DFT code (PAW, 480 eV, dipole correction) relaxed up to 6 Å on each side of the interface, and the same atoms of each slab alone, for up to three pairs of endings. The values are those of the pair with the highest work of separation less the cost of its two cuts, which is the potential's less what the bare slabs gain in DFT.", "check_against_measurements": {"summary": "The works were compared with published values for 30 pairs. The 6 pairs of solid elements, whose values rest on estimated surface energies, were 0.27 J/m² off (root mean square), but the 24 of a metal on a carbide, nitride or boride, mostly measured as liquid drops and then raised by 28% (the median by which the solid metals' calculated surface energies exceed their liquids' measured surface tensions), were 1.3 J/m² too high on average, and their differences hardly beat predicting none (1.15 against 1.26 J/m²). The work functions of 41 faces, nearly all of elements, were 0.31 eV off, and 0.11 eV too low on average. Works between other compounds, and the distance, are unchecked. About a fifth of the library was added after this comparison: most of its magnets, ordered alloys and semimetals, every crystal of over 24 atoms, and those with Pr, Nd or a noble gas.", "properties": {"work of separation": {"bar": "missed, with an error in a change of 1.18 J/m², against a bar of 0.45 and 1.44 for predicting no change", "least_change_taken_as_resolved": "1.45 J/m²"}, "contact potential": {"bar": "missed, with an error in a change of 0.41 eV, against a bar of 0.30 and 0.82 for predicting no change", "least_change_taken_as_resolved": "0.45 eV"}}}, "warnings": ["Nothing tests how far the two crystals would react in time, or whether this interface could be grown. Other faces, endings or oxygen contents can give very different values."], "caution": "Some of these results are doubtful; see the notes after them.", "substrate": {"formula": "Co", "space_group": "P6_3/mmc", "lattice_lengths_A": [2.466, 2.466, 4.003], "face": "(0001)", "cells_in_the_ending": 1, "outer_planes_before_relaxing": "Co, Co at 2.0 Å", "bare_work_function_eV": 5.08}, "film": {"formula": "Ba3SnO", "space_group": "Pm-3m", "lattice_lengths_A": [5.438, 5.438, 5.438], "face": "(111)", "cells_in_the_ending": 1, "outer_planes_before_relaxing": "Ba₃Sn, O at 1.6 Å", "on_the_relaxed_bare_face": "each element's outermost atom lies at a depth of 0.0 Å for Ba, 0.1 Å for Sn and 1.4 Å for O", "note": "The lattice lengths are the unstrained crystal's, and the bare levels the strained film's.", "bare_work_function_eV": 2.56}, "fit": "1 cell of Ba₃SnO(111) on 9 of Co(0001), with [01-1] along [11-20], in 47.4 Å² and 74 atoms; the film is strained by −3.8% and −3.8% in the plane and +2.6% along its normal", "values": {"work_of_separation_J_per_m2": 2.2, "shortest_distance_across_A": 2.76, "contact_potential_eV": -2.52}, "standard_errors": {}, "definitions": {"work_of_separation_J_per_m2": "The energy to part the interface into two relaxed slabs, with the film still strained.", "shortest_distance_across_A": "The shortest distance between an atom of the substrate and one of the film.", "contact_potential_eV": "The film's work function less the substrate's, on the bare faces that join."}, "search": ["the learned potential PET-MAD, with D3's dispersion, relaxed 32 placings of 2 pairs of endings, and has a work of separation of 2.73 J/m² for this one", "Co ends, before relaxing and in one cell of its face, in Co, Co at 2.0 Å", "Ba₃SnO ends, before relaxing and in one cell of its face, in Ba₃Sn, O at 1.6 Å", "the potential has no spin, and was given Ni in place of Co", "in the search, ferromagnetic Co kept its bulk's structure throughout"], "other_endings": ["in the same DFT with Ba₃SnO ending in O, Ba₃Sn at 1.6 Å, which ranks 0.25 J/m² behind: contact potential −2.52 eV and work of separation 1.93 J/m², with a bare work function of 2.55 eV for Ba₃SnO and O–Co nearest across (its joined cell's furthest atom, of O, moved 0.34 Å)"], "bonding": "shortest distance across 2.76 Å (Sn–Co, the film's atom first); contacts within 1.17 times their covalent radii and 0.7 Å of both atoms' shortest: Sn–Co 6.3 per nm² at 2.76 Å, Ba–Co 19.0 per nm² at 2.96–3.39 Å", "structure": {"cell_A": [[7.399, 0.0, 0.0], [-3.699, 6.408, 0.0], [0.0, 0.0, 38.4]], "symbols": "Co Co Co Co Co Co Co Co Co Co Co Co Co Co Co Co Co Co Co Co Co Co Co Co Co Co Co Co Co Co Co Co Co Co Co Co Co Co Co Co Co Co Co Co Co Co Co Co Co Co Co Co Co Co O Ba Ba Ba Sn O Ba Ba Ba Sn O Ba Ba Ba Sn O Ba Ba Ba Sn", "substrate_atoms": 54, "positions_from_the_learned_potential_A": [[-0.0, 1.42, 7.66], [1.23, 0.71, 9.66], [-0.0, 1.42, 11.66], [1.23, 0.71, 13.66], [-0.0, 1.42, 15.66], [1.23, 0.71, 17.66], [-1.23, 3.56, 7.66], [-0.0, 2.85, 9.66], [-1.23, 3.56, 11.66], [-0.0, 2.85, 13.66], [-1.23, 3.56, 15.66], [-0.0, 2.85, 17.66], [-2.47, 5.7, 7.66], [-1.23, 4.98, 9.66], [-2.47, 5.7, 11.66], [-1.23, 4.98, 13.66], [-2.47, 5.7, 15.66], [-1.23, 4.98, 17.66], [2.47, 1.42, 7.66], [3.7, 0.71, 9.66], [2.47, 1.42, 11.66], [3.7, 0.71, 13.66], [2.47, 1.42, 15.66], [3.7, 0.71, 17.66], [1.23, 3.56, 7.66], [2.47, 2.85, 9.66], [1.23, 3.56, 11.66], [2.47, 2.85, 13.66], [1.23, 3.56, 15.66], [2.47, 2.85, 17.66], [-0.0, 5.7, 7.66], [1.23, 4.98, 9.66], [-0.0, 5.7, 11.66], [1.23, 4.98, 13.66], [-0.0, 5.7, 15.66], [1.23, 4.98, 17.66], [4.93, 1.42, 7.66], [6.17, 0.71, 9.66], [4.93, 1.42, 11.66], [6.17, 0.71, 13.66], [4.93, 1.42, 15.66], [6.17, 0.71, 17.66], [3.7, 3.56, 7.66], [4.93, 2.85, 9.66], [3.7, 3.56, 11.66], [4.93, 2.85, 13.66], [3.7, 3.56, 15.66], [4.93, 2.85, 17.66], [2.47, 5.7, 7.66], [3.7, 4.98, 9.66], [2.47, 5.7, 11.66], [3.7, 4.98, 13.66], [2.47, 5.7, 15.66], [3.7, 4.98, 17.66], [4.95, 0.01, 30.74], [4.97, 2.21, 30.04], [-0.66, 5.33, 30.01], [3.14, 5.31, 30.04], [1.25, 2.14, 29.56], [-2.46, 4.27, 28.13], [-2.47, 6.4, 26.63], [3.1, 3.2, 26.63], [-0.62, 3.21, 26.62], [1.24, 6.41, 26.47], [1.24, 2.14, 24.96], [1.25, 4.3, 23.45], [6.77, 1.07, 23.44], [3.1, 1.05, 23.46], [-2.46, 4.27, 23.33], [4.93, 0.0, 21.76], [4.93, 2.15, 20.22], [-0.62, 5.33, 20.22], [3.1, 5.34, 20.22], [1.23, 2.13, 19.82]], "relaxed_positions_A": [[0.0, 1.42, 7.66], [1.23, 0.71, 9.66], [0.0, 1.42, 11.66], [1.24, 0.71, 13.62], [0.01, 1.43, 15.72], [1.23, 0.7, 17.76], [-1.23, 3.56, 7.66], [0.0, 2.85, 9.66], [-1.23, 3.56, 11.66], [0.0, 2.85, 13.62], [-1.2, 3.54, 15.66], [-0.01, 2.85, 17.76], [-2.47, 5.7, 7.66], [-1.23, 4.98, 9.66], [-2.47, 5.7, 11.66], [-1.24, 4.98, 13.61], [-2.47, 5.73, 15.66], [-1.25, 4.97, 17.53], [2.47, 1.42, 7.66], [3.7, 0.71, 9.66], [2.47, 1.42, 11.66], [3.7, 0.71, 13.62], [2.45, 1.43, 15.72], [3.72, 0.7, 17.59], [1.23, 3.56, 7.66], [2.47, 2.85, 9.66], [1.23, 3.56, 11.66], [2.47, 2.85, 13.62], [1.23, 3.54, 15.72], [2.48, 2.85, 17.76], [0.0, 5.7, 7.66], [1.23, 4.98, 9.66], [0.0, 5.7, 11.66], [1.24, 4.98, 13.62], [0.0, 5.7, 15.66], [1.23, 5.0, 17.59], [4.93, 1.42, 7.66], [6.17, 0.71, 9.66], [4.93, 1.42, 11.66], [6.17, 0.71, 13.62], [4.93, 1.42, 15.66], [6.15, 0.7, 17.59], [3.7, 3.56, 7.66], [4.93, 2.85, 9.66], [3.7, 3.56, 11.66], [4.94, 2.85, 13.61], [3.67, 3.54, 15.66], [4.93, 2.87, 17.53], [2.47, 5.7, 7.66], [3.7, 4.98, 9.66], [2.47, 5.7, 11.66], [3.71, 4.98, 13.61], [2.46, 5.7, 15.65], [3.72, 4.97, 17.53], [4.95, 0.01, 30.86], [4.97, 2.21, 30.16], [-0.66, 5.34, 30.12], [3.14, 5.31, 30.16], [1.25, 2.14, 29.67], [-2.46, 4.28, 28.24], [-2.47, 6.41, 26.74], [3.1, 3.21, 26.74], [-0.62, 3.21, 26.74], [1.23, 6.41, 26.58], [1.23, 2.14, 25.07], [1.24, 4.28, 23.56], [6.78, 1.07, 23.56], [3.08, 1.06, 23.56], [-2.46, 4.27, 23.43], [4.93, 0.0, 21.83], [4.93, 2.17, 20.4], [-0.64, 5.32, 20.4], [3.1, 5.33, 20.4], [1.23, 2.14, 20.11]], "largest_force_eV_per_A": 0.042}, "notes_on_the_results": {"warnings": ["Ba₃SnO has few states at its Fermi level, which its faces, strain or doping can therefore move, and it's calculated without spin–orbit coupling."]}, "run_times": ["structure search with the learned potential PET-MAD and D3 (74 atoms): 105 s on 16 vCPUs (AMD EPYC).", "r²SCAN+rVV10 relaxation of a slab in our DFT code, 2 runs (54 to 74 atoms): 381 to 1,284 s each on 16 vCPUs (AMD EPYC).", "r²SCAN+rVV10 single point of a slab in our DFT code (74 atoms): 480 s on 60 vCPUs (AMD EPYC).", "r²SCAN+rVV10 single point of a slab in our DFT code (54 atoms): 411 s on 16 vCPUs (AMD EPYC).", "r²SCAN+rVV10 relaxation of a slab in our DFT code, 3 runs (20 to 74 atoms): 126 to 5,720 s each on 16 vCPUs (AMD EPYC).", "r²SCAN+rVV10 single point of a slab in our DFT code, 2 runs (20 atoms): 89 to 107 s each on 16 vCPUs (AMD EPYC).", "r²SCAN+rVV10 relaxation of a slab in our DFT code (74 atoms): 4,556 s on 16 vCPUs (AMD EPYC).", "r²SCAN+rVV10 single point of a slab in our DFT code (74 atoms): 5,625 s on 60 vCPUs (Intel Xeon)."]}